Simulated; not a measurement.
{"formula": "SrAlRuO6", "space_group": "P312", "property": "band gap", "method": {"name": "HSE06, without phonons or spin–orbit coupling", "program": "dft", "known_error": "In our one test on a magnet of a 4d or 5d metal HSE06's gap was about 2 eV wider than the measured one, and in 44 magnetic insulators of 3d metals it missed by 0.7 eV on average."}, "notes": ["Whether the gap is direct is judged in the zone of the magnetic cell, which is twice as large as the crystal's primitive cell and folds its bands.", "An atomic sphere holds only a third to three quarters of a 4d or 5d ion's spin.", "The remaining notes are on the crystal's structure and ground state.", "r²SCAN can choose the wrong magnetic order, or give one to a crystal that really has none."], "caution": "Some of these results are doubtful; see the notes after them.", "structure": {"cell": {"a": 5.021, "c": 5.351}, "sites": [["Sr", "1a", 0, 0, 0], ["Al", "1d", "1/3", "2/3", 0.5], ["Ru", "1f", "2/3", "1/3", 0.5], ["O", "6l", -0.001, 0.3904, 0.6988]], "relaxed_in": "r²SCAN", "starting_structure": "a calculated one from the Alexandria database"}, "values": {"band_gap_eV": 1.36, "gap_type": "direct", "least_direct_gap_eV": 1.36, "sizes_of_the_largest_moments_within_atomic_spheres_μB": {"Ru": 0.53}}, "ground_state": {"method": "r²SCAN", "program": "dft", "energy_above_hull_meV_per_atom": 114, "band_gap_eV": 0.2, "magnetic_order": "antiferromagnetic"}, "notes_on_the_results": {"notes": ["HSE06 can hold up moments and open a false gap in a compound of a 4d or 5d metal that is really a metal, as many ruthenates and molybdates are.", "The remaining notes are on the crystal's structure and ground state.", "The ground state leaves out spin–orbit coupling, which is strong on Ru, and can change or remove the moments, and with them the order and any gap."]}, "run_times": {"this_property": ["HSE06 single point with band energies, 2 runs (18 atoms, 32 k-points, spin-polarised): 67 s (bands at 3 k-points) and 1.7 min (bands at 20 k-points) on 16 vCPUs (AMD EPYC)."]}}